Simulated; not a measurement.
{"formula": "Li2Fe2NpO6", "space_group": "C2/m", "property": "relaxed structure and formation energy", "method": {"name": "r²SCAN+U (U = 2.5 eV on Fe)", "program": "dft", "known_error": "On oxides and halides with a U in our tests, it missed measured formation enthalpies by 0.03 eV per atom and volumes by 1% on average."}, "notes": ["A learned potential took the relaxation's first steps, and DFT finished it. No distortion of lower symmetry was looked for, except any that an order of spins or orbitals brings, so the crystal may be unstable against one.", "The values with spin–orbit coupling rest on a further run, with no atom moved and the spins started along c. All the others leave it out. With Pa to Cm we haven't tested the coupling's effect on the formation energy against measurement, and it can differ much between functionals and between programs.", "The hull is built from a list of measured and predicted phases of these elements, in the same method. Most of those were relaxed by a learned potential and then loosely by DFT, which in a few left the potential's cell as it was.", "The energies of the metals with a U, and of O₂, F₂ and Cl₂, each have a shift that is fitted to measured formation enthalpies.", "A label such as O1 counts that element's sites, in the structure's order.", "The formation energy is relative to bcc Li, Fe's fitted energy, α-Np and O₂'s fitted energy.", "Our list of phases has no other structure of this formula, so none was compared.", "A partly filled 5f shell has several states in r²SCAN, and a calculation can end in one that is up to 0.1 eV per atom above the lowest, with another gap and another ranking of the magnetic orders.", "The moments on neptunium are the spins alone, without the orbital moment, which opposes the spin and is usually as large or larger. The real moments on neptunium, and their order, may be quite different, or they may vanish.", "Neptunium has no stable isotope, so this crystal is radioactive.", "Its gap is called direct or indirect in the zone of the magnetic cell, which is twice as large as the crystal's primitive cell and folds its bands. r²SCAN puts the filled 5f levels of neptunium too high and the empty ones too low, so the real gap may be much wider than r²SCAN's, as it was by 1.5 to 2 eV in our tests of three dioxides.", "With spin–orbit coupling a gap in r²SCAN+U is usually too narrow, so it needn't be nearer the real one than the gap without.", "r²SCAN+U can choose the wrong magnetic order, or give one to a crystal that really has none."], "caution": "Some of these results are doubtful; see the notes after them.", "values": {"formation_energy_eV_per_atom": -2.317, "energy_above_hull_meV_per_atom": 133, "band_gap_eV": 1.17, "gap_is_direct": false, "least_direct_gap_eV": 1.19, "density_g_per_cm3": 6.16, "volume_Å3_per_atom": 11.24, "magnetic_order": "antiferromagnetic", "kind_of_order_is_decided_in_this_method": true, "net_moment_μB_per_formula_unit": 0.0, "formation_energy_with_spin_orbit_eV_per_atom": -2.341, "band_gap_with_spin_orbit_eV": 1.03, "dimensions_of_bonding": 3, "is_polar": false, "nearest_neighbours_Å": {"Li–O": 2.02, "Fe–O": 2.04, "Np–O": 2.07}, "neighbours": {"Li": "6 O (2 at 2.02, 2 at 2.03 and 2 at 2.55 Å) [LiO₆ octahedron, uneven bonds, angles 81 to 105°]", "Fe": "6 O (2 at 2.04, 2 at 2.18 and 2 at 2.23 Å) [FeO₆ octahedron, angles 82 to 103°]", "Np": "6 O (4 at 2.07 and 2 at 2.10 Å) [NpO₆ octahedron, angles 83 to 97°]", "O1": "2 Li at 2.03 Å, 1 Np at 2.10 Å and 2 Fe at 2.18 Å", "O2": "2 Li at 2.02 and 2.55 Å, 2 Fe at 2.04 and 2.23 Å and 1 Np at 2.07 Å"}, "shortest_distances_of_other_pairs_Å": {"Li–Li": 2.71, "Li–Fe": 2.97, "Li–Np": 3.03, "Fe–Fe": 3.12, "Fe–Np": 3.16}, "lowest_mixture_of_other_formulas": [{"formula": "LiFeO2", "space_group": "I4_1/amd", "share_of_atoms": 0.727, "formation_energy_eV_per_atom": -1.949, "structure_is_from": "the Materials Project"}, {"formula": "NpO2", "space_group": "Fm-3m", "share_of_atoms": 0.273, "formation_energy_eV_per_atom": -3.787, "structure_is_from": "the Materials Project"}], "energy_above_that_mixture_meV_per_atom": 133}, "structure": {"cell": {"a": 5.736, "b": 8.764, "c": 5.49, "beta": 116.36}, "sites": [["Li", "4g", 0, 0.3455, 0], ["Fe", "4h", 0, 0.1793, 0.5], ["Np", "2a", 0, 0, 0], ["O", "4i", 0.2216, 0, 0.7819], ["O", "8j", 0.2163, 0.1765, 0.2473]], "relaxed_in": "r²SCAN+U (U = 2.5 eV on Fe)", "before_relaxation": {"source": "a calculated one from the Alexandria database", "space_group": "C2/m", "cell": {"a": 5.878, "b": 8.83, "c": 5.583, "beta": 116.87}, "sites": [["Li", "4g", 0, 0.3458, 0], ["Fe", "4h", 0, 0.1796, 0.5], ["Np", "2a", 0, 0, 0], ["O", "4i", 0.2196, 0, 0.7884], ["O", "8j", 0.2117, 0.1748, 0.2488]]}}, "notes_on_the_results": {"notes": ["Through its 6 O, Li shares edges with 3 Li, 4 Fe and 3 Np, and corners with 4 Fe. Through its 6 O, Fe shares edges with 4 Li, 3 Fe and 2 Np, and corners with 4 Li and 2 Np. Through its 6 O, Np shares edges with 6 Li and 4 Fe, and corners with 4 Fe.", "Occupations of the d shells' natural orbitals, out of 1 for each spin, with U = 2.5 eV on Fe: Fe, majority 1.00 × 2, 0.99 × 2, 0.98 and minority 0.95, 0.13, 0.10, 0.04 × 2.", "The electrons with a U may settle in several states, and this is the lowest that a search found in this cell."]}, "run_times": {"relaxation_and_ground_state": ["The learned potential PET-OMat, first guess at the structure, which DFT may not use (11 atoms): 8 s on 4 vCPUs (AMD EPYC).", "r²SCAN+U single point, 24 runs: from 18 s (11 atoms, 48 k-points, light settings) to 97 s (22 atoms, 24 k-points, spin-polarised, light settings) on 4 vCPUs (Intel Xeon), summing to 17 min.", "r²SCAN+U single point, 4 runs (spin-polarised): from 29 s (11 atoms, 7×7×7 k-mesh) to 56 s (22 atoms, 168 k-points) on 16 vCPUs (Intel Xeon), summing to 2.8 min.", "r²SCAN+U search for the lowest filling of the orbitals, 2 runs (spin-polarised, light settings): 24 s (22 atoms, 12 k-points) and 4.0 min (11 atoms, 3×3×3 k-mesh) on 4 vCPUs (Intel Xeon).", "r²SCAN+U relaxation, 2 runs (spin-polarised): 47 s (11 atoms, 84 k-points, 9 steps) and 5.3 min (22 atoms, 168 k-points, 5 steps) on 16 vCPUs (Intel Xeon).", "r²SCAN+U single point with band energies, 2 runs (22 atoms, 168 k-points, spin-polarised): 64 s (bands at 20 k-points) and 73 s (bands at 93 k-points) on 16 vCPUs (Intel Xeon).", "r²SCAN+U single point with band energies (22 atoms, 24 k-points, bands at 11 k-points, spin-polarised): 75 s on 4 vCPUs (Intel Xeon).", "r²SCAN+U+SOC single point with band energies, 2 runs (22 atoms, 24 k-points): 2.2 min (bands at 11 k-points) and 27 min (with a search for the band edges over many further k-points) on 16 vCPUs (Intel Xeon).", "Together these used 12 vCPU-hours."]}}